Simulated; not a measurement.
{"formula": "Ag2TeSeS2", "space_group": "Cmc2_1", "property": "relaxed structure and formation energy", "method": {"name": "r²SCAN+rVV10", "program": "dft"}, "notes": ["A learned potential took the relaxation's first steps, and DFT finished it. No distortion of lower symmetry was looked for, except any that an order of spins or orbitals brings, so the crystal may be unstable against one.", "The values with spin–orbit coupling rest on a further run, with no atom moved. All the others leave it out.", "The hull is built from a list of measured and predicted phases of these elements, in the same method. Most of those were relaxed by a learned potential and then loosely by DFT, which in a few left the potential's cell as it was.", "In our tests the cohesive energies of 22 transition metals missed by 0.4 eV per atom on average, and a compound carries its elements' errors in proportion.", "r²SCAN+rVV10 puts Cu's and Ag's filled d levels too high, so such a compound's gap is typically 0.6 to 1.1 eV too narrow, and can close."], "structure": {"cell": {"a": 11.237, "b": 8.663, "c": 6.393}, "sites": [["Ag", "8b", 0.1672, 0.1466, 0], ["Te", "4a", 0, 0.28, 0.4544], ["Se", "4a", 0, 0.3242, 0.8464], ["S", "8b", 0.1784, 0.1342, 0.4015]], "relaxed_in": "r²SCAN+rVV10", "before_relaxation": {"source": "a calculated one from the Alexandria database", "space_group": "Cmc2_1", "cell": {"a": 11.59, "b": 8.56, "c": 6.654}, "sites": [["Ag", "8b", 0.1689, 0.1485, 0], ["Te", "4a", 0, 0.283, 0.4555], ["Se", "4a", 0, 0.3144, 0.8381], ["S", "8b", 0.1758, 0.1386, 0.3868]]}}, "values": {"formation_energy_eV_per_atom": -0.016, "energy_above_hull_meV_per_atom": 67, "cohesive_energy_eV_per_atom": 2.97, "band_gap_eV": 1.33, "gap_is_direct": false, "least_direct_gap_eV": 1.56, "density_g_per_cm3": 5.19, "volume_Å3_per_atom": 25.93, "magnetic_order": "none", "formation_energy_with_spin_orbit_eV_per_atom": -0.01, "band_gap_with_spin_orbit_eV": 1.28, "least_direct_gap_with_spin_orbit_eV": 1.49, "dimensions_of_bonding": 3, "is_polar": true, "nearest_neighbours_Å": {"Te–S": 2.39, "Ag–S": 2.52, "Te–Se": 2.54}, "neighbours": {"Ag": "3 S (1 at 2.52, 1 at 2.57 and 1 at 2.65 Å) and 1 Se at 2.62 Å [AgS₃Se, with angles of 88 to 127°]", "Te": "2 S at 2.39 Å and 1 Se at 2.54 Å [TeS₂Se trigonal pyramid]", "Se": "1 Te at 2.54 Å and 2 Ag at 2.62 Å", "S": "1 Te at 2.39 Å and 3 Ag (1 at 2.52, 1 at 2.57 and 1 at 2.65 Å)"}, "shortest_distances_of_other_pairs_Å": {"Ag–Ag": 3.76}, "lowest_mixture_of_other_formulas": [{"formula": "Ag2TeS3", "space_group": "Cc", "share_of_atoms": 0.667, "formation_energy_eV_per_atom": -0.085, "structure_is_from": "the Materials Project"}, {"formula": "AgSe2", "space_group": "Pa-3", "share_of_atoms": 0.167, "formation_energy_eV_per_atom": -0.088, "structure_is_by_analogy": true}, {"formula": "Ag2Se", "space_group": "P2_12_12_1", "share_of_atoms": 0.083, "formation_energy_eV_per_atom": -0.125, "structure_is_from": "the Materials Project"}, {"formula": "Te2Se", "space_group": "C2", "share_of_atoms": 0.083, "formation_energy_eV_per_atom": -0.019, "structure_is_from": "our own calculations"}], "energy_above_that_mixture_meV_per_atom": 67}, "notes_on_the_results": {"notes": ["Through its 1 Se and 3 S, Ag shares corners with 7 Ag (Ag–Se/S–Ag 92 to 132°) and 4 Te. Through its 1 Se and 2 S, Te shares corners with 8 Ag.", "The formation energy is relative to fcc Ag, trigonal Te, trigonal Se and orthorhombic S₈.", "Another structure of this formula, one from OQMD in space group Cc, lies 63 meV per atom below the crystal. That structure has a formation energy of −0.079 eV per atom and 23.5 Å³ per atom, and is listed with 12 atoms in its primitive cell. On its own mesh of k-points, that structure's gap is 1.3 eV in r²SCAN+rVV10.", "No moments survive from a start with parallel spins.", "The band gap is indirect, from a point near k = (0, 0.25, 0) to a point near k = (1, 0, 0.47). The least direct gap lies at a point near k = (0, 0.33, 0). Here k is in the reciprocal axes of the conventional cell."], "on_the_method": {"known_error": "On compounds with a large volume per atom in our tests, it missed measured formation enthalpies by 0.06 eV per atom and volumes by 1.7% on average. Its competing phases and elements may have used any of our builds. Put on one zero, their energies agreed within 0.13 meV per atom in nine of ten, but about one magnetic run in fifty ended in another state."}}, "run_times": {"relaxation_and_ground_state": ["The learned potential PET-MAD, first guess at the structure, which DFT may not use (12 atoms): 7 s on 4 vCPUs (AMD EPYC).", "r²SCAN+rVV10 single point, 3 runs (12 atoms): from 19 s (3×3×3 k-mesh) to 44 s (144 k-points) on 4 vCPUs (Intel Xeon), summing to 1.7 min.", "r²SCAN+rVV10 relaxation (12 atoms, 36 k-points, 9 steps): 11 s on 16 vCPUs (AMD EPYC).", "r²SCAN+rVV10 single point with band energies (12 atoms, 36 k-points, bands at 57 k-points): 15 s on 16 vCPUs (Intel Xeon).", "r²SCAN+rVV10 single point with band energies, 2 runs (12 atoms, 36 k-points): 23 s (bands at 7 k-points) and 32 s (bands at 19 k-points) on 4 vCPUs (Intel Xeon).", "r²SCAN+rVV10+SOC single point with band energies (12 atoms, 3×3×3 k-mesh, bands at 14 k-points): 10 s on 16 vCPUs (AMD EPYC).", "Together these used 21 vCPU-minutes."]}}